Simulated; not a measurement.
{"formula": "Mo2Zn9Ga3", "space_group": "P-3m1", "property": "plasma frequency and Fermi velocity", "method": {"name": "r²SCAN", "program": "The DFT code and BoltzTraP2 26.3.1", "known_error": "In our tests on 28 metals, its plasma frequencies missed the measured ones by 13% in the median and were mostly too high, most of all in the magnets Fe and FeSn, at 1.7 and 2.6 times the measured."}, "notes": ["BoltzTraP2 interpolated the bands from 2214 irreducible k-points. The sums over the Fermi surface are at 300 K, without spin–orbit coupling. The plasma frequency is Drude's, unscreened. All electrons are taken to have one mean free path λ, which isn't calculated. Correlations that make electrons heavier are left out."], "structure": {"cell": {"a": 5.421, "c": 8.686}, "sites": [["Mo", "2d", "1/3", "2/3", 0.2606], ["Zn", "3e", 0.5, 0, 0], ["Zn", "6i", 0.1598, 0.8402, 0.7586], ["Ga", "3f", 0.5, 0, 0.5]], "relaxed_in": "r²SCAN", "starting_structure": "a calculated one from the Materials Project"}, "values": {"plasma_frequency_eV": 4.06, "rms_fermi_velocity_1e5_m_per_s": 6.44, "resistivity_times_mean_free_path_1e-16_ohm_m2": 19.8, "lowest_plasma_frequency_eV": 4.01, "highest_plasma_frequency_eV": 4.16, "resistivity_times_mean_free_path_along_best_axis_1e-16_ohm_m2": 18.8, "resistivity_times_mean_free_path_along_worst_axis_1e-16_ohm_m2": 20.3}, "ground_state": {"method": "r²SCAN", "program": "dft", "energy_above_hull_meV_per_atom": 0, "magnetic_order": "none"}, "notes_on_the_results": {"notes": ["The plasma frequency is 4.01 eV in the ab plane and 4.16 along c, with a root mean square of 4.06. On their own k-mesh, these sums have 0.24 states per eV and atom at the Fermi level.", "The resistivity times λ is 20.3 × 10⁻¹⁶ Ω m² in the ab plane and 18.8 along c, with a harmonic mean of 19.8."]}, "run_times": {"this_property": ["r²SCAN single point with band energies, 10 runs (14 atoms, 243 k-points): from 10 s (bands at 54 k-points) to 45 s (bands at 1,107 k-points) on 16 vCPUs, summing to 4.2 min.", "BoltzTraP2, band interpolation and Boltzmann transport, 5 runs (14 atoms, 5 bands): from 6 s (127 irreducible k-points) to 39 s (2,214 irreducible k-points) on 4 vCPUs (AMD EPYC), summing to 69 s.", "Together these used 72 vCPU-minutes."]}}